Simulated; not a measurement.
{"formula": "MgFe2O4", "space_group": "Imma", "property": "effective masses", "method": {"name": "r²SCAN+U without spin–orbit coupling or phonons, as the bare bands' conductivity masses, averaged over each edge's carriers at 300 K", "program": "The DFT code and BoltzTraP2 26.3.1", "known_error": "We have no test on magnets, whose masses depend strongly on the functional and the U."}, "notes": ["A carrier's mass is the harmonic mean over directions.", "The distance to the next band is the least at one k-point, among the states within 0.1 eV of the edge.", "A density-of-states mass is that of one band with both spins which would hold as many carriers.", "The moments are held in their order, which a real crystal may have lost at 300 K. Another order, even of nearly the same energy, can halve or double a heavy mass.", "These masses can depend strongly on the U, and with the same U two codes differed by a quarter in one of our tests. Real carriers in such a crystal may hop as small polarons, which are left out.", "The remaining notes are on the crystal's structure and ground state.", "In our tests on oxides, the gap in r²SCAN with a U missed measured ones by 0.5 eV on average, and was about as often too wide as too narrow.", "r²SCAN+U can choose the wrong magnetic order, or give one to a crystal that really has none."], "values": {"electron_mass_mₑ": 2.4, "electron_masses_by_direction_mₑ": {"along a": 1.1, "along b": 3.2, "along c": 17}, "electron_density_of_states_mass_mₑ": 2.0, "effective_density_of_conduction_states_at_300_K_per_cm3": 6.8e+19, "conduction_bottom_at": "Γ", "distance_to_the_next_conduction_band_of_its_spin_eV": 0.34, "distance_to_the_conduction_bottom_of_the_other_spin_eV": 0.62, "hole_mass_mₑ": 1.6, "hole_masses_by_direction_mₑ": {"along c": 1.1, "along a": 1.6, "along b": 3.4}, "hole_density_of_states_mass_mₑ": 1.1, "effective_density_of_valence_states_at_300_K_per_cm3": 2.8e+19, "valence_top_at": "Γ", "distance_to_the_next_valence_band_of_its_spin_eV": 0.32, "distance_to_the_valence_top_of_the_other_spin_eV": 0.44}, "structure": {"cell": {"a": 5.928, "b": 5.93, "c": 8.367}, "sites": [["Mg", "4a", 0, 0, 0], ["Fe", "4c", 0.25, 0.25, 0.25], ["Fe", "4e", 0, 0.25, 0.6194], ["O", "8h", 0, 0.0133, 0.2483], ["O", "8i", 0.2406, 0.25, 0.0117]], "relaxed_in": "r²SCAN+U (U = 2.5 eV on Fe)", "starting_structure": "a calculated one from the Materials Project"}, "ground_state": {"method": "r²SCAN+U", "program": "dft", "energy_above_hull_meV_per_atom": 0, "magnetic_order": "ferrimagnetic"}, "run_times": {"this_property": ["r²SCAN+U single point with band energies, 5 runs (14 atoms, 300 k-points, spin-polarised): from 11 s (bands at 64 k-points) to 28 s (bands at 320 k-points) on 16 vCPUs, summing to 1.9 min.", "BoltzTraP2, band interpolation and Boltzmann transport (14 atoms, 6 bands, 442 irreducible k-points): 8 s on 4 vCPUs (AMD EPYC).", "Together these used 30 vCPU-minutes."]}}